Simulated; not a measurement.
{"formula": "C6H4CuN6O4", "space_group": "C2/m", "property": "effective masses", "method": {"name": "r²SCAN+rVV10 without spin–orbit coupling or phonons, as the bare bands' conductivity masses, averaged over each edge's carriers at 300 K", "program": "The DFT code and BoltzTraP2 26.3.1", "known_error": "We have no test on magnets or on bands as narrow as its electrons' and holes', whose masses depend strongly on the functional, and whose real carriers often hop as small polarons."}, "notes": ["The layers lie in the bc plane.", "A carrier's mass is the harmonic mean over directions.", "The distance to the next band is the least at one k-point, among the states within 0.1 eV of the edge.", "The moments are held in their order, which a real crystal may have lost at 300 K. Another order, even of nearly the same energy, can halve or double a heavy mass.", "Values are capped at 50 mₑ. A heavier mass is only rough, and the interpolation's noise can make it far too light.", "Coordinates of k are in the reciprocal axes of the conventional cell.", "The remaining notes are on the crystal's structure and ground state.", "Without a U, the gap in r²SCAN+rVV10 of a compound with moments on an open d shell can be several times too narrow.", "r²SCAN+rVV10 can choose the wrong magnetic order, or give one to a crystal that really has none."], "caution": "Some of these results are doubtful; see the notes after them.", "values": {"electron_mass_mₑ": "over 50", "electron_masses_by_direction_mₑ": {"along b": 40, "at 27° from [101]": "over 50", "at 22° from [10−1]": "over 50"}, "electron_mass_within_layers_mₑ": "over 50", "electron_density_of_states_mass_mₑ": 19, "effective_density_of_conduction_states_at_300_K_per_cm3": 2e+21, "conduction_bottom_at": "zone-boundary point k = (0.5, 0.5, 0)", "distance_to_the_next_conduction_band_of_its_spin_eV": 0.23, "hole_mass_mₑ": 13, "hole_masses_by_direction_mₑ": {"along b": 4.8, "at 22° from [101]": "over 50", "at 27° from [10−1]": "over 50"}, "hole_mass_within_layers_mₑ": 9.5, "hole_density_of_states_mass_mₑ": 12, "effective_density_of_valence_states_at_300_K_per_cm3": 1e+21, "valence_top_at": "near k = (0, 0.5, 0.25)", "distance_to_the_next_valence_band_of_its_spin_eV": 0.43}, "structure": {"cell": {"a": 18.744, "b": 7.639, "c": 7.187, "beta": 107.51}, "sites": [["Cu", "4e", 0.25, 0.25, 0], ["C", "4i", 0.0476, 0, 0.7783], ["C", "4i", 0.3169, 0, 0.5309], ["C", "8j", 0.0943, 0.1457, 0.822], ["C", "8j", 0.1939, 0.354, 0.5917], ["O", "8j", 0.0632, 0.1424, 0.3385], ["O", "8j", 0.1667, 0.3575, 0.1825], ["N", "4i", 0.031, 0, 0.3035], ["N", "4i", 0.3293, 0, 0.7328], ["N", "8j", 0.1645, 0.0895, 0.8876], ["N", "8j", 0.2113, 0.4104, 0.7742], ["H", "8j", 0.0805, 0.2828, 0.8092], ["H", "8j", 0.1879, 0.2173, 0.5536]], "relaxed_in": "r²SCAN+rVV10", "starting_structure": "a measured one from the Crystallography Open Database"}, "ground_state": {"method": "r²SCAN+rVV10", "program": "dft", "energy_above_hull_meV_per_atom": 557, "magnetic_order": "antiferromagnetic"}, "notes_on_the_results": {"notes": ["The conduction band comes within 0.02 eV of its bottom at the zone-boundary point k = (0.5, 0.5, 0) too.", "Electrons, whose edge lies at the zone-boundary point k = (0.5, 0.5, 0): 39.6 mₑ along b, 160 at 27° from [101] and 720 at 22° from [10−1], with a harmonic mean of 92. Within the layers the mass runs from 39.6 mₑ along b to 370 along c, with a harmonic mean of 71, or 44.2 with the heavier counted as 50. Their band comes within 0.02 eV of that edge at the zone-boundary point k = (0.5, 0.5, 0), where the gap counts as direct. Their density-of-states mass, with all bands and valleys, is 18.7 mₑ. At the edge's own wavevector, the next band of its spin lies 0.46 eV higher. Among the states within 0.1 eV of the edge, that vertical distance falls to about 0.23 eV.", "The valence band comes within 0.02 eV of its top at the zone-boundary point k = (0.5, 0.5, 0) too.", "Holes, whose edge lies at a point near k = (0, 0.5, 0.25): 4.84 mₑ along b, 54 at 22° from [101] and 1300 at 27° from [10−1], with a harmonic mean of 13.3. Within the layers the mass runs from 4.84 mₑ along b to 220 along c, with a harmonic mean of 9.48, or 8.83 with the heavier counted as 50. Their band comes within 0.02 eV of that edge at the zone-boundary point k = (0.5, 0.5, 0), where the gap counts as direct. Their density-of-states mass, with all bands and valleys, is 11.8 mₑ. At the edge's own wavevector, the next band of its spin lies 0.56 eV lower. Among the states within 0.1 eV of the edge, that vertical distance falls to about 0.43 eV.", "HSE06 puts the conduction bottom at zone-boundary point k = (1, 0, −0.5), so the electrons' masses may differ from these.", "HSE06 puts the valence top at zone-boundary point k = (0.5, 0.5, −0.5), so the holes' masses may differ from these.", "The gap of these bands, 1.86 eV, is well under HSE06's, 3.68, but HSE06 can overstate the gaps of such compounds, so either may be the nearer."]}, "run_times": {"this_property": ["r²SCAN+rVV10 single point with band energies, 5 runs (42 atoms, 84 k-points, spin-polarised): from 39 s (bands at 1 k-point) to 2.5 min (bands at 320 k-points) on 16 vCPUs (AMD EPYC), summing to 8.4 min.", "BoltzTraP2, band interpolation and Boltzmann transport (42 atoms, 8 bands, 322 irreducible k-points): 6 s on 4 vCPUs (AMD EPYC).", "Together these used 2.2 vCPU-hours."]}}